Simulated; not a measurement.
{"step": "CH3CH(CH3)NC(CH3)NC(CH3)2O* → CH3CH(CH3)NC(CH3)N* + CH3C(CH3)O*", "face": "Cu(111)", "about": "Part of a network of reactions for the thermal atomic layer deposition of Cu on itself. The slab was cut from the crystal at rev-vdW-DF2's lattice (a = 3.608 Å), and is 6.2 Å thick, with its lowest 50% of atoms held. In rev-vdW-DF2's tests of this slab with Cl, CO and an adatom, a finer k-mesh than the energies' moved an energy of adsorption by up to 0.02 eV (1.4%), a wider cell (where the site was the same) by 0.03 eV (2.2%), and more held layers by 0.04 eV (3.0%), where the percentages are of those energies' mean size.", "method": "Plane-wave PAW DFT in our DFT code. rev-vdW-DF2 made the structures and vibrations, from starts that learned potentials proposed, and r²SCAN+rVV10, optB88-vdW and RPBE are single points on those structures. optB88-vdW is close kin to rev-vdW-DF2, so their agreement shows little, and RPBE has no dispersion, so it binds large fragments too weakly. A star marks what is adsorbed. Each fragment is alone in its cell on a clean face, where a film that grows is crowded and rough. Energies are electronic, with no zero-point energy unless they say so. The slab is Cu100, with its lowest 50 atoms held, in a cell of 1.41 nm² by 25 Å, with a dipole correction. Its k-mesh is 2×2 shifted for structures and 3×3 shifted for energies, which are extrapolated from a Gaussian smearing of 0.2 eV. Each energy had a search for lower electronic states. rev-vdW-DF2's also tested for a magnet, and the other methods have spin only where it found one. Wavenumbers are with the slab held still, so by the reduced mass the stretch of a bond to one of its atoms is too low, by up to about half where that atom is much the lighter. Reactants and products are each at their lowest found, and apart, from runs that aren't among those timed here. Atoms count as bonded within 1.22 times the sum of their covalent radii plus 0.1 Å, and hollows of different stacking aren't told apart.", "search": "The learned potential PET-MAD began 18 scans and 40 guesses with the bonds half made, and refined the lowest, which it also tried at 24 other places. Another learned potential climbed from 32 copies of the lowest tops. DFT tried 3 of the lowest paths, and a lower one may exist. Moves between sites and conformers are taken to be faster than the step. One calculator jumped between all these structures, which is the likely cause of any warning on its trajectory's energy.", "known_errors": ["Against 15 barriers of small molecules on Ru, Rh, Ir and NiAl, derived from measurements (three are those of functionals that match molecular beams, one of them RPBE), the mean absolute error was 0.41 eV (46% of the mean size) in rev-vdW-DF2, 0.50 (55%) in r²SCAN+rVV10, 0.35 (39%) in optB88-vdW and 0.16 (18%) in RPBE. On average rev-vdW-DF2 put the 7 from the gas 0.56 eV (77%) too low, the 5 splittings on the surface 0.29 eV (31%) too low and the 3 recombinations 0.28 eV (22%) too high. In rev-vdW-DF2, 29 differences between them of over 0.2 eV (0.87 on average) were 58% off, and 86% had the right sign. So rev-vdW-DF2 missed our pass mark (0.2 eV and 25%, with differences under 50% off and 85% right in sign). RPBE met it. Trends between faces are barely tested. No measured case had a halogen, a precursor or a large ligand, or was on Mo or a silicide.", "A random 162 steps were searched again on PET-MAD alone, about three times as hard and from another seed. In rev-vdW-DF2 its top was over 0.1 eV lower (about 14% of a typical barrier) in 24, and that much higher in 11. Only 10 of the lower ones were converged saddles that lead to the products, and those were at most 0.5 eV lower.", "As a test of the program alone, VASP made r²SCAN+rVV10 single points on the same structures for 1099 steps of smaller fragments without spin. Its barriers differed from our DFT code's by a mean 0.004 eV (0.6% of their mean size), and by at most 0.03."], "outcome": "The top is a saddle that was converged on DFT's forces, with a negative curvature along its mode. DFT relaxations from its two sides gave the structures before and after it. Those could stop at 0.05 eV/Å, so either may be a shelf and no true minimum.", "top_above_the_reactants_eV": {"rev-vdW-DF2": 0.79, "r²SCAN+rVV10": 0.83, "optB88-vdW": 0.75, "RPBE": 0.83, "range": "0.08 eV, 10% of their mean size (0.08 eV without RPBE)"}, "reaction_energy_eV": {"rev-vdW-DF2": 0.33, "r²SCAN+rVV10": 0.41, "optB88-vdW": 0.31, "RPBE": -0.33, "range": "0.74 eV, 214% of their mean size (0.10 eV without RPBE)", "signs": "differ, but only by RPBE's"}, "rates": {"about": "By transition-state theory, at kT/h over the highest in free energy of the top and the two sides, with no tunnelling, diffusion or count of equivalent paths. Where two fragments meet, a constant is per site, and is to be multiplied by both coverages. The adsorbate's atoms vibrate harmonically on a rigid slab, with imaginary modes and those under 50 cm⁻¹ raised to that, which understates the entropy of what is loosely bound.", "°C": [200, 300, 400], "forward": {"rev-vdW-DF2_zero_point_change_to_the_top_eV": -0.08, "rev-vdW-DF2_prefactor_over_the_top_at_300_°C_per_s": "1.4e+13", "log10_rate_constant_per_s": {"rev-vdW-DF2": [5.5, 6.9, 7.9], "r²SCAN+rVV10": [5.2, 6.6, 7.7], "optB88-vdW": [5.9, 7.3, 8.2], "RPBE": [5.1, 6.6, 7.6], "range": [0.8, 0.7, 0.6], "range_without_RPBE": [0.7, 0.7, 0.5]}}, "backward": {"rev-vdW-DF2_zero_point_change_to_the_top_eV": 0.02, "rev-vdW-DF2_prefactor_over_the_top_at_300_°C_per_s": "1.6e+10", "log10_rate_constant_per_s": {"rev-vdW-DF2": [5.1, 6.0, 6.6], "r²SCAN+rVV10": [5.7, 6.4, 6.9], "optB88-vdW": [5.3, 6.1, 6.7], "RPBE": [-2.3, -0.2, 1.3], "range": [8.0, 6.6, 5.6], "range_without_RPBE": [0.6, 0.4, 0.3]}}}, "in_rev-vdW-DF2": {"apart": {"CH3CH(CH3)NC(CH3)NC(CH3)2O*": "N to 2 Cu; N to 1 Cu; O to 2 Cu", "CH3C(CH3)O*": "O to 1 Cu", "CH3CH(CH3)NC(CH3)N*": "N to 3 Cu; N to 1 Cu"}, "along_the_path": {"before": {"eV_against_the_top_on_the_structures_mesh": -0.73, "parting_N17–C18_Å": 1.49, "bonded": "N to 1 Cu (×2); O to 2 Cu"}, "top": {"eV_against_the_top_on_the_structures_mesh": 0.0, "parting_N17–C18_Å": 2.08, "bonded": "N to 1 Cu; N to 2 Cu; O to 2 Cu"}, "after": {"eV_against_the_top_on_the_structures_mesh": -0.4, "parting_N17–C18_Å": 3.45, "bonded": "N to 1 Cu; N to 3 Cu; O to 1 Cu"}}, "at_the_top": {"bonds_to_the_slab_Å": {"N6–Cu(s)": [2.07], "N17–Cu(s)": [1.94, 2.03], "O27–Cu(s)": [2.02, 2.13]}, "own_bonds_Å": {"C1–C5": 1.52, "C5–N6": 1.34, "N6–C7": 1.48, "C7–C9": 1.53, "C7–C13": 1.53, "C5–N17": 1.36, "C18–C19": 1.5, "C18–C23": 1.5, "C18–O27": 1.3}, "bader_charge_e": -0.99, "bader_charges_e": {"C1": 0.01, "C5": 0.93, "N6": -1.07, "C7": 0.34, "C9": 0.0, "C13": 0.02, "N17": -1.06, "C18": 0.8, "C19": 0.03, "C23": 0.02, "O27": -1.16}, "work_function_eV": {"clean": 5.04, "with_it": 3.9}, "d_band_centre_of_the_bonded_atoms_when_clean_eV": -2.45, "largest_move_of_a_slab_atom_Å": 0.27, "wavenumbers_cm-1": "277i 44 65 72 82 121 133 151 163 184 193 197 209 221 236 237 244 256 287 302 361 406 426 465 479 526 549 584 610 790 792 873 887 895 921 948 961 996 1001 1023 1029 1094 1110 1149 1215 1263 1289 1319 1328 1334 1337 1341 1349 1356 1371 1406 1410 1412 1417 1423 1426 1430 1434 1437 1446 2860 2894 2917 2921 2929 2940 2966 2980 2985 2987 3006 3012 3015 3033 3054 3058", "structure_Å": "C1 0.00 0.00 3.39; H2 -0.49 0.15 4.37; H3 0.02 -1.07 3.18; H4 1.03 0.36 3.48; C5 -0.74 0.72 2.28; N6 -0.65 2.04 2.13; C7 -0.05 2.84 3.22; H8 -0.19 2.28 4.16; C9 1.45 3.09 3.04; H10 1.63 3.74 2.16; H11 2.02 2.16 2.90; H12 1.85 3.62 3.92; C13 -0.81 4.16 3.35; H14 -1.89 3.98 3.48; H15 -0.44 4.73 4.21; H16 -0.68 4.78 2.45; N17 -1.56 -0.04 1.49; C18 -3.30 -0.42 2.57; C19 -2.92 -1.68 3.32; H20 -2.12 -1.51 4.04; H21 -3.82 -2.02 3.86; H22 -2.63 -2.47 2.61; C23 -3.45 0.86 3.35; H24 -4.44 0.83 3.84; H25 -2.68 0.97 4.13; H26 -3.42 1.72 2.68; O27 -4.14 -0.58 1.60; Cu(s) -1.02 2.86 0.27; Cu(s) -1.06 -1.52 0.19; Cu(s) -2.35 0.75 -0.09; Cu(s) -3.67 -1.68 -0.03; Cu(s) -4.92 0.68 0.06"}}, "notes": ["Whatever has over nine atoms other than H is in a wider cell than the rest. Each energy is taken against its own cell's clean slab."], "run_times": ["a search for a fragment's poses with the learned potential PET-MAD (127 atoms): 1,584 s on 16 vCPUs (AMD EPYC).", "a search for a step's saddles with the learned potential PET-MAD (127 atoms): 1,696 s on 16 vCPUs (Intel Xeon).", "rev-vdW-DF2 search for a saddle and its ends in our DFT code, with the learned potential PET-MAD choosing the steps (127 atoms): 2,153 s on 16 vCPUs (AMD EPYC).", "rev-vdW-DF2 relaxation of a slab in our DFT code (100 atoms): 52 s on 16 vCPUs (AMD EPYC).", "rev-vdW-DF2 single point on a slab in our DFT code, with a search for lower electronic states, 3 runs (100 to 127 atoms): 39 to 1,065 s each on 16 vCPUs (AMD EPYC, Intel Xeon).", "r²SCAN+rVV10 single point on a slab in our DFT code, with a search for lower electronic states, 2 runs (100 to 127 atoms): 264 to 400 s each on 16 vCPUs (AMD EPYC).", "optB88-vdW single point on a slab in our DFT code, with a search for lower electronic states, 2 runs (100 to 127 atoms): 194 to 301 s each on 16 vCPUs (Intel Xeon).", "RPBE single point on a slab in our DFT code, with a search for lower electronic states, 2 runs (100 to 127 atoms): 101 to 118 s each on 16 vCPUs (AMD EPYC, Intel Xeon).", "searches for saddles and their ends with a learned potential, and not DFT (127 atoms): 25 s on one shared H100.", "rev-vdW-DF2 force constants of an adsorbate by finite differences in our DFT code, 5 runs (127 atoms): 1,212 to 3,261 s each on 16 vCPUs (AMD EPYC, Intel Xeon)."]}